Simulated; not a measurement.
{"formula": "HgRh2Se4", "space_group": "Fd-3m", "property": "point defect", "of": {"defect": "Hg on Se's site"}, "method": {"name": "r²SCAN supercell at one k-point, searched from several starting structures in PBEsol, corrected for its size, and set against HSE06's band edges", "program": "VASP 6.6.1, with our DFT code for the band edges and the permittivity, and pydefect 0.10.1 for the correction"}, "notes": ["Charges from +2 to −4 were calculated, in a supercell of 56 atoms whose images lie 10.7 Å apart. There, at one mean-value k-point, away from Γ, VASP relaxed 16 defect structures with PBEsol, and then, with r²SCAN, the best at each charge that the defect held. A relaxation stops, often at its first step in the second functional, once it is predicted to gain under 4 meV more in the first or 8 meV in the second, and that gain is counted. One that runs out of steps may have up to 50 meV left. The size correction (after Kumagai and Oba) uses a static permittivity of 19.0, from our DFT code's perturbation theory with r²SCAN. That functional gives this crystal a direct gap of only 0.50 eV, so the permittivity is a rough one, from a coarse k-mesh that avoids the points of high symmetry.", "This method has missed carriers that trap themselves on low-spin Co in its oxides, so it may miss one on Rh here, and a level near a band edge may in truth be deeper.", "Only the nearest neighbours are listed, so longer bonds may be left out."], "caution": "Some of these results are doubtful; see the notes after them.", "structure": {"origin_choice": 2, "cell": {"a": 10.717}, "sites": [["Hg", "8a", 0.125, 0.125, 0.125], ["Rh", "16d", 0.5, 0.5, 0.5], ["Se", "32e", 0.268, 0.268, 0.268]], "relaxed_in": "r²SCAN", "starting_structure": "a calculated one, made by putting other elements into a structure from the Materials Project or the Crystallography Open Database and relaxing it with the learned potential PET-OMat"}, "values": {"host_band_gap_eV": 0.95, "stable_charges": [2, 1, 0], "further_charges_may_be_stable": true, "transition_levels": [{"charges": "+2/+1", "above_valence_band_eV": 0.78, "below_conduction_band_eV": 0.17}, {"charges": "+1/0", "above_valence_band_eV": null, "below_conduction_band_eV": null}], "formation_energy_with_fermi_level_at_valence_band_top_eV": {"+2": 0.0, "+1": 0.78, "0": null}, "formation_energy_with_fermi_level_in_mid_gap_eV": 0.95, "growth_for_these_energies": {"favours_the_defect": "most", "chemical_potentials_from_elements_at_0_K_eV": {"Hg": 0.0, "Se": -0.63}, "in_equilibrium_with": ["elemental Hg", "solid HgRh₄Se₈ (structure by analogy)", "solid RhHg₄ from OQMD"]}, "opposite_growth": {"chemical_potentials_from_elements_at_0_K_eV": {"Hg": 0.0, "Se": -0.52}, "in_equilibrium_with": ["elemental Hg", "solid HgSe from the Materials Project"], "adds_to_formation_energy_eV": 0.11}, "unpaired_electrons": {"+2": 0, "+1": 1}}, "ground_state": {"method": "r²SCAN", "program": "our DFT code", "energy_above_hull_meV_per_atom": 2, "magnetic_order": "none"}, "notes_on_the_results": {"notes": ["Aligned by the mean electrostatic potential, HSE06's valence-band top lies 0.28 eV below r²SCAN's, and its conduction-band bottom 0.26 eV above r²SCAN's, whose gap is 0.40 eV with the supercell's settings. These values leave out spin–orbit coupling, which narrows the ground state's gap by 0.09 eV. Unless it is said below, a deep level stays put while those edges move, so its depth changes by that edge's shift.", "The level (+1/0) isn't given: a further electron may well be held like the one before it, but this method can't show how deeply. It isn't known whether the defect can turn negative. At a charge of +1 the electron has a wide orbital made of the band's own states, so that electron's energy is counted from the conduction-band bottom, and moves with it from r²SCAN to HSE06.", "At a charge of +1, with one unpaired electron and 41% of the atoms' spin on three Rh, it has 3 Rh at 2.74 Å and 1 Hg at 2.75 Å, where Se had 3 Rh at 2.50 Å and 1 Hg at 2.65 Å, and lies 0.4 Å off the site. At a charge of +2, it has 3 Rh at 2.74 Å and 1 Hg at 2.80 Å, where Se had 3 Rh at 2.50 Å and 1 Hg at 2.65 Å, and lies 0.5 Å off the site.", "These energies put the crystal 2 meV per atom above its competing phases of other formulas, which is within the functional's error, so it is taken as level with them, which narrows the chemical potentials' range or fixes them.", "The following capture's numbers are only for information, and aren't settled, since a carrier has a wide orbital, which so small a cell confines. At a charge of +1 the defect can capture a hole from the valence-band top, which frees 0.78 eV. The atoms then move, by 1.7 amu^½ Å in mass-weighted distance, and give 0.06 eV to phonons, so the emission peaks at 0.72 eV. They relax too little within the cell for the phonons' energy to be told from noise, but by a classical estimate the band is 0.13 eV wide at half its height at 300 K. As it came, that energy is 18 meV, for a Huang–Rhys factor of 3.2, which is only for information. The two states' parabolas cross 2.3 eV up, which is the classical barrier to capture without light. Any error in HSE06's gap passes into these energies.", "These further numbers aren't settled. By r²SCAN's own states, at +2, +1 and 0, (+1/0) lies 0.03 eV inside the conduction band. A carrier in a wide orbital is counted from its band edge there, and moves with it from r²SCAN to HSE06. The energy of so spread an electron depends on the cell. At its one k-point, the perfect crystal's lowest empty level lies 0.34 eV above the conduction-band bottom.", "These numbers aren't settled, and are only for information. With the Fermi level at the valence-band top, the formation energy came out at 1.72 eV or less at a charge of 0. A bound isn't a run's energy, but that of the next charge with a weakly bound carrier added.", "The remaining notes are on the crystal's structure and ground state.", "In r²SCAN, a gap as narrow as this crystal's is often half the real one, or less."], "on_the_method": {"known_error": "This sort of defect wasn't checked systematically, but donors' levels deeper than 0.1 eV were 0.4 eV from measured ones on average, and anion vacancies' 0.6 eV; formation energies were 0.5 eV off for Schottky and Frenkel pairs, nearly all in halides, and a like calculation of neutral oxygen vacancies was 0.8 eV off."}}, "run_times": {"this_property": ["Our DFT code, r²SCAN single point (14 atoms, 3×3×3 k-mesh): 9 s on 4 vCPUs (Intel Xeon).", "Our DFT code, HSE06 single point with band energies (14 atoms, 4×4×4 k-mesh, bands at 2 k-points): 2.0 min on 16 vCPUs (Intel Xeon).", "Our DFT code, HSE06 single point (14 atoms, 4×4×4 k-mesh): 22 s on 16 vCPUs (AMD EPYC).", "Our DFT code, r²SCAN single point with band energies (14 atoms, 4×4×4 k-mesh, bands at 4 k-points): 17 s on 4 vCPUs (Intel Xeon).", "Our DFT code, r²SCAN DFPT permittivity and Born charges with their ground state (14 atoms, 3×3×3 k-mesh): 8.6 min on 4 vCPUs (Intel Xeon).", "Our DFT code, r²SCAN DFPT Γ-point phonons with their ground state (14 atoms, 3×3×3 k-mesh): 14 min on 16 vCPUs (Intel Xeon).", "pydefect, finite-size charge corrections, 17 runs: 2 to 4 s each on 4 vCPUs (Intel Xeon), summing to 40 s.", "Its runs, timed or not, include those on the perfect crystal, and any on an element, but not those behind its hull of competing phases."]}}